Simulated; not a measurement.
{"formula": "Bi2O3", "space_group": "P2_1/c", "property": "an insulator's gap by GW with its levels iterated, and r²SCAN's screening held", "method": {"name": "evGW₀, starting from the crystal as relaxed in r²SCAN", "program": "VASP 6.6.1; our DFT code", "as_run": ["evGW₀, by VASP on top of our DFT code's G₀W₀, on the structure that r²SCAN relaxed in our DFT code, without spin–orbit coupling or phonons. The levels in G are iterated, while the orbitals and the screening stay r²SCAN's."], "by_quantity": ["band gap, least direct gap: evGW₀"], "in_general": "The quasiparticle levels are put back into the Green's function until they reproduce themselves, while the orbitals and the screening stay r²SCAN's. That suits s and p semiconductors, and fails where r²SCAN's bands are poor. Spin–orbit coupling and phonons are left out. On nine simple solids it missed measured gaps, with phonons' effect removed, by 0.1 eV on average and 0.4 at worst. Our DFT code calculates the first step and VASP the further cycles. Our own scripts extrapolate the first step in plane waves and k-points, add the cycles' change, and interpolate onto denser bands."}, "notes": ["evGW₀, by VASP on top of our DFT code's G₀W₀, on the structure that r²SCAN relaxed in our DFT code, without spin–orbit coupling or phonons. The levels in G are iterated, while the orbitals and the screening stay r²SCAN's.", "Spin–orbit coupling on Bi can narrow the gap by tenths of an eV or more where its p or d states form a band edge, above all a degenerate one."], "structure": {"cell": {"a": 5.87, "b": 8.222, "c": 7.514, "beta": 112.94}, "sites": [["Bi", "4e", 0.0239, 0.1821, 0.3623], ["Bi", "4e", 0.4589, 0.5419, 0.723], ["O", "4e", 0.232, 0.5288, 0.9911], ["O", "4e", 0.2652, 0.5478, 0.3731], ["O", "4e", 0.277, 0.1963, 0.2084]], "relaxed_in": "r²SCAN", "starting_structure": "a measured one from the Crystallography Open Database"}, "values": {"band_gap_by_evGW₀_in_eV": 3.67, "least_direct_gap_by_evGW₀_in_eV": 3.84}, "notes_on_the_results": {"notes": ["Band gap by evGW₀: 3.67 eV, indirect, from a point near k = (0.14, 0, −0.53) to Γ. The least direct gap is 3.84 eV, at a point near k = (0.26, 0, 0.28). Here k is in the reciprocal axes of the conventional cell.", "Between the two edge states r²SCAN gives a gap of 2.76 eV, one step of GW from it gives 3.58 and evGW₀ gives 3.67.", "One step keeps only the share Z of the correction, 0.76 at the top and 0.81 at the bottom, and iterating the levels restores part of the rest.", "Convergence: the first step is our DFT code's, extrapolated in its k-mesh and basis, with a remainder that is fitted to higher cutoffs in small cells. What the cycles add to it is VASP's, on 6 k-points with the screening cut off at 100 eV. The numerical error is about ±0.10 eV, its largest part from the first step's extrapolations."], "on_the_method": {"caveats": ["The numerical error is about ±0.10 eV, its largest part from the first step's extrapolations."], "uncertainty_of_the_calculation": {"band gap": "0.1 eV"}}}, "run_times": {"this_calculation": ["Our DFT code, G₀W₀@r²SCAN quasiparticle energies with their ground state, 3 runs (20 atoms): from 47 s (2 k-points, 854 bands, 100 eV screening cutoff) to 5.5 min (8 k-points, 854 bands, 100 eV screening cutoff) on 4 vCPUs (AMD EPYC), summing to 8.1 min.", "Our DFT code, G₀W₀@r²SCAN quasiparticle energies with their ground state, 3 runs (20 atoms): from 1.9 min (2 k-points, 1,735 bands, 165 eV screening cutoff) to 8.0 min (20 k-points, 854 bands, 100 eV screening cutoff) on 16 vCPUs (AMD EPYC), summing to 17 min.", "Our DFT code, r²SCAN single point with band energies, 2 runs (20 atoms, 36 k-points): 10 s (bands at 8 k-points) and 11 s (bands at 2 k-points) on 4 vCPUs (AMD EPYC)."]}}